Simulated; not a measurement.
{"formula": "Ca3SiAs4", "space_group": "Pnma", "property": "band gap", "method": {"name": "HSE06, without phonons or spin–orbit coupling, but for the values that name the coupling", "program": "dft", "known_error": "In our tests on 150 semiconductors to which it gave 1 to 4 eV, HSE06 missed the measured gap by 0.3 eV on average, and was up to about 1 eV too narrow in ionic ones."}, "notes": ["HSE06's band edges were sought on its k-mesh, at points where the ground state's bands lie at or near their edges, and where its own levels pointed to a narrower gap. So a place that symmetry doesn't fix is usually taken from those bands, and is only rough.", "Coordinates of k are in the reciprocal axes of the conventional cell."], "values": {"band_gap_eV": 1.74, "gap_type": "direct", "valence_top_at": "near k = (0.33, 0, 0)", "conduction_bottom_at": "near k = (0.33, 0, 0)", "least_direct_gap_eV": 1.74, "band_gap_with_spin_orbit_eV": 1.73}, "structure": {"cell": {"a": 8.023, "b": 10.215, "c": 9.441}, "sites": [["Ca", "4c", 0.1563, 0.25, 0.0838], ["Ca", "8d", 0.0435, 0.5519, 0.3092], ["Si", "4c", 0.2618, 0.25, 0.5445], ["As", "4c", 0.0314, 0.25, 0.3921], ["As", "4c", 0.1967, 0.25, 0.7789], ["As", "8d", 0.1386, 0.5445, 0.9581]], "relaxed_in": "r²SCAN", "starting_structure": "a calculated one from the Alexandria database"}, "ground_state": {"method": "r²SCAN", "program": "dft", "energy_above_hull_meV_per_atom": 90, "band_gap_eV": 1.44, "magnetic_order": "none"}, "notes_on_the_results": {"notes": ["The gap with spin–orbit coupling is HSE06's, less the 0.01 eV that the coupling takes from the gap in r²SCAN on this structure."]}, "run_times": {"this_property": ["HSE06 single point with band energies (32 atoms, 3×3×3 k-mesh, bands at 7 k-points): 1.8 min on 32 vCPUs (Intel Xeon).", "r²SCAN+SOC single point with band energies (32 atoms, 3×3×3 k-mesh, with a search for the band edges over many further k-points): 38 s on 16 vCPUs (AMD EPYC).", "Together these used 68 vCPU-minutes.", "Of these, the runs added for a study of the band edges with spin–orbit coupling (methods run: r²SCAN+SOC) used 10 vCPU-minutes.", "A calculation may also rest on runs that weren't added for it."]}}